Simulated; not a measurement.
{"formula": "Fe2NiIr", "space_group": "I4/mmm", "property": "orbital make-up of the electronic states", "method": {"name": "r²SCAN, with Löwdin's projections of the states", "program": "our DFT code", "known_error": "In our tests on 61 crystals, our DFT code and VASP agreed within 0.05 eV on a centre and 1 point on a share nine times in ten, but another choice of orbitals often changes a share by 10 to 60% of itself, and typically moves a centre by 0.1 eV, or by 0.3 for an early metal's d and 0.7 for a metal's p."}, "notes": ["Our DFT code projects the states on free atoms' orbitals, made orthogonal by Löwdin's method, and our own script averages over energy, so counts and shares are approximate.", "A shell's centre is the mean energy of the middle 80% of its filled states, over all its element's atoms, and its marks are the means around their 10% and 90% points. Its count includes its share of the bonds, so a formally empty shell has one too.", "Energies are from the Fermi level, and states are counted down to −12 eV. A shell may have gaps between its marks, so its centre is a mean and needn't be a level. Weight in a distant band can pull a mark far out, and the centre too.", "Densities of states are of both spins, and are converged to about 5%, except beside narrow peaks and in dips. Those at the Fermi level are averaged over about 0.1 eV, so beside a steep edge they take in its tail.", "The rest of the states lies in shells that aren't named, such as most elements' outer s, or in no orbital, as between the atoms. Most metals' empty p shells aren't projected on, so their neighbours' counts and shares take in part of that weight.", "These states are calculated without spin–orbit coupling, which would split Ir 5d.", "The remaining notes are on the crystal's structure and ground state.", "r²SCAN puts the magnetic metals Cr, Fe and Co too low in energy beside many of their compounds, so one that has been made can seem unstable, most of all where that element is among its competing phases.", "r²SCAN can give a metal moments that are too large, or that the real one lacks, and can choose the wrong order."], "caution": "The crystal's structure or ground state is in some doubt; see the notes after the results.", "structure": {"cell": {"a": 3.77, "c": 6.936}, "sites": [["Fe", "4d", 0, 0.5, 0.25], ["Ni", "2a", 0, 0, 0], ["Ir", "2b", 0, 0, 0.5]], "relaxed_in": "r²SCAN", "starting_structure": "a calculated one from the Alexandria database"}, "values": {"filled_shells": {"Fe 3d": {"electrons_per_atom": 6.5, "centre_eV": -3.6, "lower_mark_eV": -5.6, "upper_mark_eV": -1.1}, "Ni 3d": {"electrons_per_atom": 8.8, "centre_eV": -2.08, "lower_mark_eV": -4.2, "upper_mark_eV": -0.9}, "Ir 5d": {"electrons_per_atom": 8.1, "centre_eV": -3.58, "lower_mark_eV": -5.7, "upper_mark_eV": -1.1}}, "states_at_the_fermi_level_per_eV_per_atom": 0.6, "mean_states_per_eV_per_atom_in_ranges_from_the_fermi_level": {"−1.5 to 0 eV": 1.12, "−0.3 to 0 eV": 0.57, "0 to 0.3 eV": 0.6, "0 to 1.5 eV": 1.17}, "shares_at_the_fermi_level_percent": {"Fe 3d": 51, "Ir 5d": 18, "Ni 3d": 18, "the rest": 12}, "states_at_the_fermi_level_per_eV_per_atom_of_its_element": {"Fe 3d": 0.61, "Ni 3d": 0.44, "Ir 5d": 0.44}}, "ground_state": {"method": "r²SCAN", "program": "our DFT code", "energy_above_hull_meV_per_atom": 57, "magnetic_order": "antiferromagnetic"}, "notes_on_the_results": {"notes": ["Within 1.5 eV of the Fermi level the density of states, per eV and atom and averaged over about 0.1 eV, is highest (2.02) at +1.40 eV. Within 1.5 eV of the Fermi level it is lowest (0.46) at −0.60 eV.", "The remaining notes are on the crystal's structure and ground state.", "Against the structure on which the magnetic orders were first compared, the lowest one's relaxation strains the crystal by up to 2.6%."]}, "run_times": {"this_property": ["Our DFT code, r²SCAN single point with density of states (4 atoms, 11×11×11 k-mesh, 20×20×20 k-mesh for the density of states, spin-polarised): 62 s on 16 vCPUs (Intel Xeon)."]}}